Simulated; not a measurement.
{"conductor": "NiSi (MnP type)", "space_group": "Pnma", "grain_boundary": "asymmetric 104° boundary (2 -3 5)/(-1 0 -1)", "guest": "C", "series": ["3.16 guests per nm² at the asymmetric 104° boundary (2 -3 5)/(-1 0 -1) of NiSi (MnP type)"], "method_of_the_energies": "Plane-wave PAW DFT in our DFT code, at 0 K, without vibrations or spin–orbit coupling. The periodic cell has 324 atoms, and two boundaries about 15 Å apart, which an inversion makes alike. r²SCAN relaxed its atoms (to 0.015 eV/Å, on a coarser mesh, and without the program's test for saddles) and its third vector. The energies are single points on a mesh of 16 k-points in the whole zone, in a single layer along the normal, with a Gaussian smearing of 0.15 eV extrapolated to none, and with the search for lower electronic states on. Those in PBEsol and RPBE are on r²SCAN's structures, scaled evenly to each method's own bulk volume. The plane waves fade out smoothly around 540 eV in r²SCAN, 510 eV in PBEsol and 510 eV in RPBE. The segregation energy is the mean cost of moving a guest to the boundary from the perfect crystal, so a negative one favours the boundary. In the perfect crystal the guest is taken as an added atom, and has the lowest of 3 forms that r²SCAN relaxed, in holes that a learned potential proposed. That cell is fixed, and has 144 sites and 74 k-points. Any of the host's formula units that are gained or lost count at the bulk's energy. The clean boundary has the same cutoffs and k-points.", "method_of_the_resistance": "Landauer transmission at zero bias between two semi-infinite perfect crystals, from plane-wave PAW DFT in our DFT code, in r²SCAN, PBEsol and LAK (the meta-GGA of Lebeda, Aschebrock and Kümmel), all on one structure. The junction's potential comes from a slab of 483 atoms, with about 15 Å or more of each crystal, k-points that span 38 Å or more, a Gaussian smearing of 0.1 eV and no search for lower electronic states. Each crystal's potential comes from a bulk run of its own. The plane waves fade out smoothly around 540 eV in r²SCAN, 510 eV in PBEsol and 570 eV in LAK. The conductance per area, G, is averaged over the electrons' energies at 300 K, with the atoms at rest, and is summed over 38 inequivalent k-points in r²SCAN, on a fixed mesh of 12×6. With G₁ and G₂ the perfect crystals' ballistic conductances, the specific resistance is 1/G − (1/G₁ + 1/G₂)/2, a formula that takes the arriving electrons' directions to be randomised. 1 fΩ m² is 10⁻¹⁵ Ω m². The junction is one boundary of the periodic cell, cut midway to the next on each side, and not relaxed again. The program's second, refined self-consistent run was left out.", "structure_found_by": "The clean boundary is the lowest that r²SCAN relaxed after a search on learned potentials. Each of its repeats was given 4 guests. 4 independent searches, and one more from their best, made 5,522 trials on the learned PET-MAD-XS, many with annealing, that varied the guests' places and the host's atoms. The learned PET-MAD ranked the best, and another learned potential annealed the lowest again. r²SCAN relaxed 20 candidates, and this is the lowest that ended soundly, as the relaxation's mesh ranked them. No larger repeat was tried, and the search kept the boundary to a layer about 10 Å thick. The host could rebuild, so the added resistance includes any change of the host's own form, and the segregation energy any gain that the clean boundary's search had missed.", "tests": "For three lone O and C atoms at such boundaries in Ru and Cu, finer meshes at the boundary changed the segregation energy by at most 0.025 eV (2.5%). A finer sum over k-points, with 15 Å of each crystal in place of 11, changed the added resistance by at most 3% of itself. Thicker grains weren't tested with a guest. Without one, grains about 1.7 times as thick changed the resistance by 7% in MoSi2, by 4% in Cu and by under 2% in seven other conductors. On 15 ordered grain boundaries in 11 conductors, 25 Å of each crystal in the slab changed the resistance by at most 0.5%. As a second code, SIESTA with TBtrans repeated 21 of our smaller general boundaries and faults in PBEsol, on the same structures and by the same formula. Of those, 9 had guests, and all were drawn at random. Our DFT code's whole resistance differed from SIESTA's by a median 0.9%, and by at most 19%.", "lab_check": "We found no usable measurement of what a known amount of an impurity adds to a boundary's resistance. On elemental metals' clean boundaries this method missed its lab check, as in earlier studies, since real polycrystals resisted up to several times as much. These energies haven't been compared with measurements.", "geometry": {"chosen": "At random, from the boundaries with unlike planes on the two sides that fit a small periodic cell, are turned by over 15° and lie over 10° from a symmetric one. It stands for a general boundary, but isn't a draw from a real film's.", "lower grain": {"plane": "(2 -3 5)", "along_x": "[1 -1 -1]"}, "upper grain": {"plane": "(-1 0 -1)", "along_x": "[1 -1 -1]"}, "disorientation_deg": 104, "that_smallest_equivalent_rotation's_axis_from_the_boundary's_normal_deg": 90, "largest_strain_of_either_grain_in_the_plane_percent": 0.02, "r²SCAN_lattice_constants_A": [5.111, 3.345, 5.569]}, "doubts": ["Some of these results are doubtful; see the notes after them."], "guests_per_nm2": 3.16, "segregation_energy_eV": {"r²SCAN": -2.15, "PBEsol": -2.08, "RPBE": -1.99}, "resistance": {"r²SCAN": {"specific_resistance_fOhm_m2": 2.26, "conductance_per_fOhm_m2": 0.2549, "perfect_crystal's_ballistic_conductance_per_fOhm_m2": {"lower grain": 0.578, "upper grain": 0.624}, "percent_of_channels_reflected": {"lower grain": 55.9, "upper grain": 59.1}, "percent_that_must_reflect_for_want_of_a_channel_at_the_same_wavevector_of_this_cell": {"lower grain": 2.0, "upper grain": 9.0}, "change_in_the_resistance_on_every_other_k_point_percent": 0.2}, "PBEsol": {"specific_resistance_fOhm_m2": 2.18, "conductance_per_fOhm_m2": 0.2615, "perfect_crystal's_ballistic_conductance_per_fOhm_m2": {"lower grain": 0.584, "upper grain": 0.632}, "percent_of_channels_reflected": {"lower grain": 55.2, "upper grain": 58.6}, "percent_that_must_reflect_for_want_of_a_channel_at_the_same_wavevector_of_this_cell": {"lower grain": 2.0, "upper grain": 10.0}, "change_in_the_resistance_on_every_other_k_point_percent": 0.4}, "LAK": {"specific_resistance_fOhm_m2": 2.32, "conductance_per_fOhm_m2": 0.2498, "perfect_crystal's_ballistic_conductance_per_fOhm_m2": {"lower grain": 0.574, "upper grain": 0.617}, "percent_of_channels_reflected": {"lower grain": 56.5, "upper grain": 59.5}, "percent_that_must_reflect_for_want_of_a_channel_at_the_same_wavevector_of_this_cell": {"lower grain": 2.0, "upper grain": 9.0}, "change_in_the_resistance_on_every_other_k_point_percent": 0.3}}, "its_range_across_methods_as_percent_of_their_mean": 6.5, "resistivity_that_one_such_boundary_across_a_line_every_10_nm_would_add_uOhm_cm": {"r²SCAN": 22.6, "PBEsol": 21.8, "LAK": 23.2}, "the_clean_boundary": {"r²SCAN_energy_J_m2": 0.93, "specific_resistance_fOhm_m2": {"r²SCAN": 1.94, "PBEsol": 1.85, "LAK": 2.01}}, "added_resistance": {"fOhm_m2": {"r²SCAN": 0.32, "PBEsol": 0.33, "LAK": 0.31}, "as_percent_of_the_clean": {"r²SCAN": 16.5, "PBEsol": 17.7, "LAK": 15.6}, "agreement": "Every method has the resistance rise.", "fOhm_m2_on_every_other_k_point": {"r²SCAN": 0.35, "PBEsol": 0.34, "LAK": 0.34}}, "the_boundary": {"about": "In r²SCAN, against the perfect crystal with as many atoms. An atom is disturbed if its dozen or so nearest neighbours lie, as a root mean square, over 0.23 Å from their places on either side, where one of the wrong element counts as missing. Those counts, the distances and the holes are of the host's atoms alone. A guest's neighbours reach to 1.25 times its shortest bond to another element, allowing for the atoms' sizes.", "guests": [{"height_over_the_boundary's_plane_A": -0.1, "neighbours_A": [["Si", 1.84], ["Si", 1.86], ["Si", 1.94], ["Ni", 2.05], ["Ni", 2.11]], "Voronoi_volume_A3": 9.8, "Bader_charge_e": -2.37}, {"height_over_the_boundary's_plane_A": 1.3, "neighbours_A": [["C", 1.48], ["Si", 1.88], ["Si", 1.94], ["Ni", 2.14], ["Si", 2.21]], "Voronoi_volume_A3": 9.0, "Bader_charge_e": -1.66}, {"height_over_the_boundary's_plane_A": -0.1, "neighbours_A": [["C", 1.46], ["Si", 1.89], ["Si", 1.89], ["Si", 2.05]], "Voronoi_volume_A3": 9.9, "Bader_charge_e": -1.86}, {"height_over_the_boundary's_plane_A": 1.3, "neighbours_A": [["C", 1.46], ["C", 1.48], ["Si", 2.05], ["Ni", 2.07]], "Voronoi_volume_A3": 9.1, "Bader_charge_e": -0.58}], "the_guest_in_the_bulk": {"sort": "an added atom", "neighbours_A": [["Si", 1.82], ["Si", 1.9], ["Ni", 1.9], ["Ni", 1.93], ["Ni", 2.0], ["Si", 2.22]], "Voronoi_volume_A3": 8.2, "Bader_charge_e": -2.14}, "host's_atoms_gained_by_each_repeat": -2, "with_the_guests": {"repeat's_area_A2": 126.4, "excess_volume_A3_per_A2": 0.4, "disturbed_atoms_per_nm2": 48.3, "thickness_of_their_layer_A": 7.0, "change_in_pairs_within_2.52_A_per_nm2": {"Si–Si": 0.8, "Si–Ni": -16.6, "Ni–Ni": 5.5}, "shortest_distances_A": {"Si–Si": {"here": 2.46, "in_the_bulk": 2.65}, "Si–Ni": {"here": 2.18, "in_the_bulk": 2.26}, "Ni–Ni": {"here": 2.47, "in_the_bulk": 2.64}}, "roomiest_hole's_distance_to_its_atoms_A": {"here": 2.52, "in_the_bulk": 1.93}}, "clean": {"repeat's_area_A2": 126.4, "excess_volume_A3_per_A2": 0.2, "disturbed_atoms_per_nm2": 48.3, "thickness_of_their_layer_A": 6.7, "change_in_pairs_within_2.52_A_per_nm2": {"Si–Si": 1.6, "Si–Ni": -14.2, "Ni–Ni": 7.9}, "shortest_distances_A": {"Si–Si": {"here": 2.36, "in_the_bulk": 2.65}, "Si–Ni": {"here": 2.2, "in_the_bulk": 2.26}, "Ni–Ni": {"here": 2.42, "in_the_bulk": 2.64}}, "roomiest_hole's_distance_to_its_atoms_A": {"here": 2.14, "in_the_bulk": 1.93}}}, "structure": {"repeat_in_the_plane_A": [[8.2657, 0.0, 0.0], [-1.4951, 15.2944, 0.0]], "lower_crystal": {"fills_the_heights_below_A": -0.118, "vectors_A": [[8.2657, 0.0, 0.0], [-1.4951, 15.2944, 0.0], [-1.8056, -5.7854, 0.753]], "atoms_A": [["Ni", 2.729, -13.606, 2.041], ["Ni", 5.459, -11.601, -0.242], ["Ni", 6.58, -9.536, 0.972], ["Ni", 3.85, -11.541, 3.254], ["Si", 5.542, -13.975, 0.018], ["Si", 3.438, -11.583, 0.986], ["Si", 3.768, -9.167, 2.994], ["Si", 5.871, -11.559, 2.026]]}, "atoms_between_A": [["Si", 3.995, 1.316, -0.048], ["Si", 2.776, 13.978, 0.048], ["Si", 3.817, 9.486, 0.334], ["Ni", 6.954, 11.551, 0.375], ["Ni", 2.88, 11.607, 0.39], ["Si", 1.233, -0.007, 0.505], ["Ni", 0.719, 13.2, 0.628], ["Ni", 4.88, 13.286, 0.663], ["Si", 1.857, 3.713, 0.809], ["Si", 0.897, 8.216, 0.814], ["Ni", 5.019, 5.788, 0.854], ["Ni", 0.929, 5.841, 0.854], ["Si", 0.823, 10.837, 0.911], ["Ni", 3.012, 7.483, 1.265], ["Ni", 7.109, 7.426, 1.283], ["Si", 7.124, 5.028, 1.333], ["Si", 7.327, 2.39, 1.351], ["Si", 6.216, 9.542, 1.425], ["Ni", 1.786, 15.272, 1.711], ["Ni", 7.46, 0.048, 1.741], ["Si", 4.28, 3.717, 1.858], ["Si", 6.951, 13.256, 1.86], ["Ni", 5.264, 1.631, 1.932], ["Ni", 1.192, 1.705, 1.957], ["Si", 4.12, 11.937, 2.377], ["Si", 3.922, 14.609, 2.433], ["Si", 5.082, 7.426, 2.497], ["Ni", 0.011, 9.51, 2.613], ["Ni", 4.198, 9.555, 2.643], ["Si", 1.127, 13.273, 2.892], ["Si", 2.126, 6.175, 2.905], ["Ni", 2.062, 11.167, 2.921], ["Ni", 6.241, 11.213, 2.948], ["Ni", 6.33, 3.692, 3.04], ["Ni", 2.24, 3.802, 3.061], ["Si", 2.149, 8.803, 3.146], ["Si", 3.229, 1.693, 3.156], ["Ni", 0.047, 5.416, 3.304], ["Ni", 4.237, 5.41, 3.343], ["Si", 7.463, 7.552, 3.609], ["Si", 0.211, 3.069, 3.626], ["Si", 0.41, 0.361, 3.712], ["Ni", -0.871, 13.327, 4.107], ["Ni", 3.173, 13.239, 4.136], ["Si", 0.02, 11.168, 4.165], ["Si", 5.631, 1.711, 4.219], ["Ni", 1.057, 15.001, 4.327], ["Si", 6.251, 5.396, 4.48], ["Ni", 5.155, 14.914, 4.53], ["Si", 5.3, 12.57, 4.588], ["Ni", 1.266, 7.426, 4.696], ["Si", 5.452, 9.925, 4.75], ["Ni", 5.484, 7.531, 4.848], ["Si", 3.39, 4.116, 5.093], ["Si", 3.398, 6.748, 5.112], ["Si", 2.424, 11.211, 5.239], ["Ni", 3.396, 9.089, 5.245], ["Ni", 7.697, 1.783, 5.263], ["Ni", -0.726, 9.104, 5.349], ["Ni", 3.596, 1.758, 5.398], ["Si", 0.296, 5.371, 5.571], ["Ni", 5.507, 3.495, 5.627], ["Si", 2.951, 14.837, 5.724], ["Ni", 1.354, 3.337, 5.797], ["Si", 1.529, 1.074, 5.923], ["Si", 0.396, 13.709, 6.235], ["Ni", 4.481, 11.394, 6.377], ["Ni", 6.655, 12.726, 6.395], ["Ni", 0.424, 11.225, 6.412], ["Si", 1.439, 9.067, 6.577], ["Ni", 2.328, 5.49, 6.646], ["Ni", 5.767, 1.142, 6.664], ["Ni", 6.469, 5.573, 6.696], ["Ni", 2.398, 12.927, 6.814], ["Si", 5.988, 14.971, 6.859], ["Si", 7.447, 3.329, 6.884], ["Ni", 0.288, 7.129, 6.941], ["Si", 6.414, 7.802, 7.051], ["Si", 6.592, 10.488, 7.051], ["C", 3.193, 8.656, 7.302], ["C", -0.462, 15.211, 7.33], ["Si", 4.417, 4.71, 7.382], ["Si", 3.728, 1.69, 7.6], ["Si", 5.254, 12.955, 8.055], ["Si", 3.165, 6.967, 8.08], ["Si", 4.314, 9.885, 8.087], ["Si", 1.818, 3.837, 8.121], ["Si", 1.335, 11.231, 8.487], ["C", 1.515, 0.06, 8.703], ["Si", 7.342, 5.306, 8.744], ["Si", 2.614, 14.2, 8.745], ["C", 2.938, 0.45, 8.764], ["Ni", -0.814, 11.901, 8.77], ["Ni", 4.763, 15.12, 8.831], ["Si", 6.018, 2.102, 8.848], ["Ni", 3.472, 11.888, 8.878], ["Si", 0.166, 8.17, 8.904], ["Ni", 5.232, 6.215, 8.934], ["Ni", 6.311, 9.111, 8.939], ["Ni", 2.184, 9.192, 8.999], ["Ni", 1.185, 6.055, 9.013], ["Ni", -0.224, 3.194, 9.025], ["Ni", 3.914, 3.271, 9.082], ["Si", -0.473, 13.896, 10.055], ["Ni", 0.31, 0.853, 10.182], ["Ni", 1.493, 12.781, 10.259], ["Ni", 4.416, 0.834, 10.267], ["Ni", 5.622, 13.036, 10.276], ["Ni", 0.245, 10.021, 10.332], ["Ni", 5.971, 3.986, 10.376], ["Ni", 3.115, 7.058, 10.394], ["Ni", 4.325, 9.93, 10.414], ["Ni", 7.245, 6.945, 10.427], ["Ni", 1.794, 3.954, 10.43], ["Si", 2.398, 1.782, 10.446], ["Si", 6.414, 10.88, 10.537], ["Si", 3.909, 4.949, 10.599], ["Si", 5.206, 7.851, 10.606], ["Si", 4.983, 15.214, 11.038], ["Si", 3.561, 12.053, 11.12], ["Si", 1.05, 6.096, 11.221], ["Si", 2.255, 9.097, 11.221], ["Si", 7.941, 3.016, 11.226], ["Si", 2.479, 14.371, 11.699], ["Si", 5.4, 2.259, 11.798], ["Si", 1.19, 11.347, 11.955], ["Si", -0.1, 8.369, 11.964], ["Si", 6.869, 5.317, 11.973], ["Si", 1.19, 0.397, 12.305], ["Si", 6.589, 12.652, 12.406], ["Ni", 0.429, 13.551, 12.526], ["Si", 2.686, 3.501, 12.535], ["Si", 5.289, 9.588, 12.543], ["Ni", 3.328, 1.275, 12.564], ["Si", 3.991, 6.586, 12.566], ["Ni", 4.524, 13.552, 12.599], ["Ni", 7.41, 1.305, 12.627], ["Ni", -0.874, 10.488, 12.681], ["Ni", 4.786, 4.419, 12.706], ["Ni", 6.115, 7.456, 12.755], ["Ni", 0.628, 4.432, 12.758], ["Ni", 3.231, 10.467, 12.771], ["Ni", 1.924, 7.48, 12.816], ["Ni", 6.698, 14.429, 13.964], ["Ni", 1.304, 2.188, 13.976], ["Ni", 2.512, 14.445, 14.007], ["Ni", 5.387, 2.239, 14.068], ["Ni", 5.375, 11.374, 14.082], ["Ni", 2.72, 5.316, 14.13], ["Ni", 4.069, 8.346, 14.167], ["Si", 6.124, 0.056, 14.178], ["Ni", 1.188, 11.376, 14.18], ["Ni", 6.787, 5.323, 14.209], ["Si", 7.516, 3.126, 14.227], ["Ni", -0.128, 8.368, 14.237], ["Si", 3.308, 12.296, 14.24], ["Si", 0.648, 6.199, 14.368], ["Si", 2.004, 9.236, 14.401], ["Si", 0.464, 13.539, 14.8], ["Si", 3.315, 1.298, 14.815], ["Si", -0.876, 10.493, 14.954], ["Si", 4.728, 4.398, 14.969], ["Si", 6.081, 7.456, 15.02]], "upper_crystal": {"fills_the_heights_above_A": 15.27, "vectors_A": [[-1.3541, -3.0589, 0.0], [6.9116, -3.0589, 0.0], [-3.16, 1.3985, 3.7652]], "atoms_A": [["Ni", 0.2, 2.71, 16.413], ["Ni", 2.931, -0.328, 16.47], ["Ni", 4.052, -0.824, 14.128], ["Ni", 1.322, 2.213, 14.07], ["Si", 3.013, 1.465, 18.048], ["Si", 0.91, 0.567, 15.629], ["Si", 1.24, 0.421, 12.492], ["Si", 3.343, 1.319, 14.911]]}}, "notes_on_the_results": {"doubts": ["The host has changed its form, which the added resistance includes. With the guests taken out again, r²SCAN relaxes it to 1.62 eV a repeat above the clean form, where it has 1.85 fΩ m² against the clean form's 1.94.", "Fewer than two of the independent searches ended on a form that r²SCAN puts within 0.03 J/m² of this one, so a lower one may well exist.", "Atoms in the middle between the two boundaries lie up to 0.2 Å from the crystal's sites, so the junction is strained where it meets the perfect crystals, and a longer cell may give other values.", "In r²SCAN, PBEsol and LAK: a crystal's potential in the slab strays from its bulk's by over 0.15 eV somewhere, so the slab may be too short."]}, "run_times": ["search for the boundary's low forms, on the learned potentials PET-MAD-XS and PET-MAD, 5 runs: 7,965 to 8,037 s each on 32 vCPUs (AMD EPYC, Intel Xeon).", "anneals by molecular dynamics, and relaxations with a learned potential, and not DFT, 2 runs (324 to 328 atoms): 658 to 754 s each on one shared H100.", "r²SCAN relaxation of a form of the boundary, in our DFT code, 20 runs (324 to 328 atoms): 17 to 28 s each on one H100.", "r²SCAN single points of the grains' perfect crystals, in our DFT code (8 atoms): 9 s on one H200.", "r²SCAN relaxation of the clean boundary, in our DFT code (320 atoms): 12 s on one H200.", "relaxations of the guest in the perfect crystal's holes, on the learned potential PET-MAD (145 atoms): 252 s on 32 vCPUs (AMD EPYC).", "r²SCAN relaxation of the guest in the perfect crystal, in our DFT code, 3 runs (145 atoms): 12 to 14 s each on one H100.", "r²SCAN single point of the perfect supercell, in our DFT code, 2 runs (144 atoms): 12 to 39 s each on one H200.", "r²SCAN single point of the guest in the perfect crystal, in our DFT code (145 atoms): 65 s on one H100.", "PBEsol relaxation of the bulk, in our DFT code (8 atoms): 23 s on 16 vCPUs (AMD EPYC).", "PBEsol single point of the guest in the perfect crystal, in our DFT code (145 atoms): 40 s on one H100.", "PBEsol single point of the perfect supercell, in our DFT code (144 atoms): 33 s on one H200.", "RPBE relaxation of the bulk, in our DFT code (8 atoms): 23 s on 16 vCPUs (AMD EPYC).", "RPBE single point of the guest in the perfect crystal, in our DFT code (145 atoms): 43 s on one H100.", "RPBE single point of the perfect supercell, in our DFT code (144 atoms): 41 s on one H200.", "r²SCAN single point of the bicrystal with its guests, in our DFT code (324 atoms): 90 s on one H100.", "r²SCAN single points of the grains' perfect crystals, in our DFT code (8 atoms): 22 s on one H100.", "PBEsol single point of the bicrystal with its guests, in our DFT code (324 atoms): 35 s on one H100.", "PBEsol single points of the grains' perfect crystals, in our DFT code (8 atoms): 15 s on one H100.", "RPBE single point of the bicrystal with its guests, in our DFT code (324 atoms): 36 s on one H100.", "RPBE single points of the grains' perfect crystals, in our DFT code (8 atoms): 19 s on one H100.", "r²SCAN single point of the bicrystal, in our DFT code (320 atoms): 73 s on one H100.", "PBEsol single point of the bicrystal, in our DFT code (320 atoms): 36 s on one H100.", "RPBE single point of the bicrystal, in our DFT code (320 atoms): 36 s on one H100.", "r²SCAN transmission in our DFT code, 3 runs (479 to 483 atoms): 272 to 281 s each on one H100.", "PBEsol transmission in our DFT code, 2 runs (481 to 483 atoms): 293 to 306 s each on one H100.", "LAK transmission in our DFT code, 2 runs (481 to 483 atoms): 511 to 571 s each on one H100.", "r²SCAN relaxation of the boundary with its guests taken out again, in our DFT code (316 atoms): 17 s on one H100."]}